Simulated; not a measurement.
{"formula": "AgOF2", "space_group": "C2", "property": "band gap and magnetic moments under pressure", "method": {"name": "r²SCAN+rVV10, from cells of slightly less and more volume with the shape and atoms relaxed, at 0 K", "program": "dft", "known_error": "In our tests of r²SCAN on nine mostly stiff crystals without moments, the gap's dE/d ln V was on average 1.0 eV from the measured one and its dE/dP 7 meV per GPa, though a soft crystal's error per GPa can be many times that, and those tests say nothing of a magnet's slopes."}, "notes": ["Its molecules, chains or layers are only weakly bound to one another, so the modulus, and any slope per GPa, is rough.", "The remaining notes are on the crystal's structure and ground state.", "Without a U, the gap in r²SCAN+rVV10 of a compound with moments on an open d shell can be several times too narrow.", "r²SCAN+rVV10 can choose the wrong magnetic order, or give one to a crystal that really has none."], "values": {"gap_slope_with_pressure_meV_per_GPa": 156, "gap_slope_with_log_volume_eV": -1.83, "least_direct_gap_slope_with_log_volume_eV": -1.88, "log_moment_slope_with_log_volume": 0.08, "hydrostatic_bulk_modulus_GPa": 11.8}, "structure": {"cell": {"a": 11.912, "b": 3.811, "c": 5.795, "beta": 93.15}, "sites": [["Ag", "4c", 0.2489, 0, 0.2465], ["O", "4c", 0.0012, 0.3937, 0.3962], ["F", "4c", 0.1693, 0.5892, 0.0597], ["F", "4c", 0.1748, 0.9049, 0.5604]], "relaxed_in": "r²SCAN+rVV10", "starting_structure": "a calculated one from the Alexandria database"}, "ground_state": {"method": "r²SCAN+rVV10", "program": "dft", "energy_above_hull_meV_per_atom": 79, "band_gap_eV": 0.87, "magnetic_order": "antiferromagnetic"}, "notes_on_the_results": {"notes": ["With 2% less and more volume (steps of 0.02 in ln V), and the shape and atoms relaxed, in the same magnetic order, the pressure changes by +0.25 and −0.22 GPa, which is a bulk modulus of 11.8 GPa. Each 1% of volume changes a by 0.95%, b by −0.01% and c by 0.07%, and the angles too.", "The r²SCAN+rVV10 gap changes by +37 meV when squeezed and by −36 meV when stretched, so dE/d ln V is −1.83 eV and dE/dP is 155.5 meV per GPa.", "The least direct gap changes by +38 meV when squeezed and by −37 meV when stretched, so its dE/d ln V is −1.88 eV and its dE/dP is 160.2 meV per GPa.", "The integral of the spin density's size, which is 0.49 μB per atom, changes by −0.16% when squeezed and by +0.14% when stretched, so d ln m/d ln V is 0.08.", "The remaining notes are on the crystal's structure and ground state.", "The crystal's relaxation began in space group P1 with 8 atoms in the primitive cell, and ended within 0.03 Å of the higher symmetry of space group C2."]}, "run_times": {"this_property": ["r²SCAN+rVV10 relaxation in a fixed cell, 11 runs (16 atoms, 160 k-points, spin-polarised): from 30 s (1 step) to 66 s (5 steps) on 16 vCPUs (AMD EPYC), summing to 9.3 min.", "r²SCAN+rVV10 single point with band energies, 3 runs (16 atoms, 160 k-points, spin-polarised): from 36 s (bands at 79 k-points) to 43 s (bands at 80 k-points) on 16 vCPUs (AMD EPYC), summing to 2.0 min.", "Together these used 3.0 vCPU-hours."]}}